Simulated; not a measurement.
{"formula": "CrNiP", "space_group": "Pnma", "property": "dilute substitutional solute", "of": {"solute": "Cu"}, "method": {"name": "r²SCAN supercell, relaxed in a fixed cell and corrected for its strain", "program": "dft", "known_error": "In pure non-magnetic metals, plain r²SCAN missed 22 measured heats of solution by 0.13 eV on average and up to 0.5, 32 changes of volume by 0.6 Å³ and up to 3.8, with transition metals' the worst, and 18 bindings with a vacancy by 0.07 eV and up to 0.2, and all three heats at saturation were 0.3 to 0.7 eV too high; no compound was checked; no magnet was checked in this functional."}, "notes": ["One atom of Cu took the place of one of Cr or Ni or P in a ferromagnetic supercell of 72 atoms that repeats every 9.7 Å, and the atoms were relaxed in the fixed cell. Each of three unlike sites was calculated.", "The remaining notes are on the crystal's structure and ground state.", "r²SCAN can give a metal moments that are too large, or that the real one lacks, and can choose the wrong order.", "r²SCAN's large moments on Cr made several metals' volumes over 5% too large in our tests."], "structure": {"cell": {"a": 5.942, "b": 3.519, "c": 6.795}, "sites": [["Cr", "4c", 0.0319, 0.25, 0.1711], ["Ni", "4c", 0.138, 0.25, 0.5629], ["P", "4c", 0.2581, 0.25, 0.8729]], "relaxed_in": "r²SCAN", "starting_structure": "a calculated one from the Materials Project"}, "values": {"replaces": "Cr", "heat_of_solution_from_its_element_eV": 0.12, "chemical_potential_of_the_replaced_atom_for_that_heat_from_its_element_eV": -0.87, "heat_of_solution_at_saturation_eV": 0.13, "change_of_volume_Å3_per_solute_atom": -1.3}, "ground_state": {"method": "r²SCAN", "program": "dft", "energy_above_hull_meV_per_atom": 0, "magnetic_order": "ferromagnetic"}, "notes_on_the_results": {"notes": ["Its heat of solution on Cr is 0.12 eV, counted from fcc Cu (space group Fm-3m). That is for the growth of the host that favours the solute most, with a chemical potential, counted from the element at 0 K, of −0.87 eV for Cr, in equilibrium with solid Ni₅P₄ from the Materials Project and solid NiP₂ from the Materials Project. The heat would be 0.40 eV on Ni and 1.02 eV on P, in the growth that favours each. So those differences needn't be site preferences. The Cu prefers the site of Cr to that of Ni by 0.32 eV where the host is grown poorest in Cr, the site of Cr to that of Ni by 0.27 eV where it is poorest in Ni, and the site of Cr to that of P by 0.03 eV where it is poorest in P. At saturation the heat on Cr is 0.13 eV, with chemical potentials, counted from the elements at 0 K, of 0.00 eV for Cu and −0.86 eV for Cr, in equilibrium with elemental Cu, solid Cu₂P from Alexandria and solid Ni₅P₄ from the Materials Project. That heat depends on how stable solid Cu₂P really is, for which only a predicted structure was used. The higher the heat at saturation, the less dissolves.", "With the Cu on Cr, relaxing moves the nearest atoms: 5 P by 0.03 Å outwards; 6 Ni by 0.02 Å inwards on average. The Cu ends 0.07 Å off the site, and as nearest neighbours has 5 P at 2.40 to 2.61 Å, 6 Ni at 2.70 to 2.80 Å and 2 Cr at 2.85 Å. By the cell's stress and the host's bulk modulus, each atom of Cu would shrink the crystal by 1.3 Å³, or 11% of a mean atom's volume. The Cu has next to no moment. It changes the crystal's net moment by −4.63 μB.", "On Ni the Cu would change the volume by +3.7 Å³, has next to no moment, and has 4 P at 2.28 to 2.36 Å, 2 Ni at 2.53 Å and 5 Cr at 2.73 Å. On P it would change the volume by +2.1 Å³, has a moment of 0.14 μB along the host's, and has 4 Ni at 2.35 to 2.39 Å and 5 Cr at 2.51 to 2.56 Å.", "No site between the atoms was calculated. Each cell was relaxed again after the Cu had been pushed 0.3 Å off its place, so that no symmetry could hold it. That gained no more than 0.02 eV. A lower form may still have been missed. Zero-point motion and the entropy of vibrations are left out."]}, "run_times": {"this_property": ["Choice of a supercell: 2 s on 16 vCPUs (AMD EPYC).", "r²SCAN single point, 12 runs (spin-polarised): from 85 s (12 atoms, 1,080 k-points) to 14 min (72 atoms, 180 k-points) on 16 vCPUs, summing to 53 min.", "r²SCAN relaxation in a fixed cell, 9 runs (72 atoms, 24 k-points, spin-polarised): from 2.4 min (4 steps) to 3.3 min (5 steps) on 16 vCPUs, summing to 26 min.", "Together these used 21 vCPU-hours.", "Its runs, timed or not, include those on the perfect crystal, but not any shared ones behind its elements' energies and its competing phases."]}}